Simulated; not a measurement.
{"material": "amorphous Tm₂O₃ on monolayer WS₂", "family": "amorphous insulators on monolayer channels", "design": {"channel": "WS2", "host": "Tm", "guest": null, "share": 0.3, "nitrogen": 0}, "what": "one periodic stack of amorphous Tm₂O₃ and monolayer WS₂, with two interfaces", "formula": "Tm44W12H8O70S24", "method": "A stack is periodic, with one perfect trigonal prismatic sheet of 12 formula units between the two faces of a film of the insulator. The film was melted and quenched alone by the learned potential PET-MAD, with every mass set to 25 u, and four hydrogens on each face, which extra anions balance (two H₂O in an oxide). Restraints kept it within 21 Å, the anions apart, and each hydrogen on an anion near its face. That potential, with D3's dispersion, laid the sheet on the film and set the stack's height. Then r²SCAN+rVV10 relaxed its atoms for up to about eight steps at Γ, and r²SCAN at one other k-point lined up the sheet and the film's middle by the potentials at their atoms. The insulator's edges are medians over 6 cells of the glass alone, which PET-MAD quenched and r²SCAN relaxed. They are from PBE0 with 1/ε∞ of exact exchange, in one snapshot of PET-MAD's zero-point and 300 K vibrations. The sheet is cut from the 2H crystal, as r²SCAN+rVV10 relaxes that. Its edges are the free sheet's in HSE06, each moved as spin–orbit coupling moves r²SCAN's. The code is our DFT code, but for the crystal, the spin–orbit shifts and the glass's ε∞, which are VASP's.", "check_against_measurements": {"summary": "This method failed its check, against 20 barriers for holes by photoemission on MoS₂ and WS₂ of one or more layers. A change of insulator was 1.31 eV off (root mean square), where 0.5 was allowed and predicting no change gives 1.28. The values were 1.0 eV off, and the worst, one each of TiO₂ and ZnO, 2.5 eV. Three changes of channel on silica were 0.95 eV off, against 0.57. Six conduction edges by internal photoemission were from 0.4 eV too low to 1.4 eV too high. These figures are from before hydrogen was tethered to the anions in the melt. The channel's gap, which the barrier for electrons subtracts, is unchecked, as are the density, the permittivity and the bonds.", "properties": {}}, "known_limit": "Where our DFT code holds a lanthanide's 4f shell in the core, it uses pslibrary's PAW files with an added f projector. That projector was set by agreement with VASP, so a repeat in VASP isn't wholly independent.", "caveats": ["The barriers rest on the dipoles of the film's faces, which the potential and the assumed amount of hydrogen set, and the standard errors leave that out. The potential feels no long-range field, and nothing keeps a film unpolarised. So a stack's barriers are for the film's middle, between faces whose own can differ by 2 eV. An insulator that is grown on a sheet may meet it quite differently, and its screening of the sheet's gap isn't included.", "A stack has a gap if r²SCAN gives it over 0.3 eV at its one k-point. The others are averaged in, and the mean is unsound if they are the majority.", "The learned potential treated Tm as Lu. DFT has Tm with its 4f shell in the core, so the edges leave out any 4f levels.", "By our own rule, a cell is partly crystallised if its cations' strongest Bragg peak is over half a perfect crystal's. Glassy ones have 0.15 to 0.4 of it, and some lie between.", "The hybrid's gaps of these glasses can miss those of real films by about 2 eV either way. Silica's is 9.9 eV against a measured 8.9 (Afanas'ev and Stesmans, 2000).", "The quick quench leaves defects in some films, such as molecules of water, or silicon with under four anions."], "this_stack": {"electron_barrier_ev": 2.893, "hole_barrier_ev": 0.673, "r2scan_gap_at_one_k_point_ev": 1.693}, "mean_of_all_stacks": {"electron_barrier_ev": 2.866, "hole_barrier_ev": 0.7, "percent_with_a_gap": 100.0}, "partly_crystallised": false, "strongest_bragg_peak_of_the_cations": 0.402, "closest_pair_across_without_hydrogen": {"atoms": "S–O", "angstrom": 2.84}, "hydrogens_on_no_anion": 0, "oxygens_with_two_or_more_hydrogens": 0, "quench_ps": 15.0, "structure_from_learned_potential": {"lattice_angstrom": [[10.97, 0.0, 0.0], [-5.485, 9.5, 0.0], [0.0, 0.0, 23.676]], "sites_fractional": [["W", 0.1511, 0.641, 0.0594], ["S", 0.8197, 0.3109, 0.994], ["S", 0.8182, 0.3048, 0.1243], ["W", 0.3177, 0.9756, 0.0592], ["S", 0.983, 0.6391, 0.9943], ["S", 0.9858, 0.643, 0.1255], ["W", 0.1533, 0.1424, 0.0577], ["S", 0.8185, 0.8058, 0.9916], ["S", 0.8182, 0.8096, 0.1241], ["W", 0.3186, 0.4758, 0.0586], ["S", 0.9855, 0.1423, 0.9912], ["S", 0.9843, 0.138, 0.1216], ["W", 0.4852, 0.8081, 0.0588], ["S", 0.1523, 0.4766, 0.9925], ["S", 0.1522, 0.475, 0.1245], ["W", 0.4854, 0.31, 0.0597], ["S", 0.1519, 0.9754, 0.9927], ["S", 0.1515, 0.9761, 0.1245], ["W", 0.6518, 0.6416, 0.0586], ["S", 0.3201, 0.3109, 0.9929], ["S", 0.3169, 0.3089, 0.1252], ["W", 0.8168, 0.9729, 0.0567], ["S", 0.4849, 0.642, 0.9924], ["S", 0.4852, 0.6423, 0.1248], ["W", 0.6516, 0.1403, 0.0583], ["S", 0.3178, 0.8087, 0.9942], ["S", 0.3189, 0.8091, 0.125], ["W", 0.8176, 0.4749, 0.0604], ["S", 0.4847, 0.1429, 0.9939], ["S", 0.4861, 0.142, 0.1249], ["W", 0.9846, 0.8085, 0.0586], ["S", 0.6531, 0.4742, 0.9932], ["S", 0.6515, 0.4762, 0.1258], ["W", 0.9868, 0.3086, 0.058], ["S", 0.649, 0.9729, 0.9917], ["S", 0.6525, 0.9749, 0.1238], ["O", 0.9948, 0.9113, 0.8185], ["Tm", 0.6097, 0.4235, 0.4549], ["O", 0.404, 0.8718, 0.3106], ["O", 0.8883, 0.9477, 0.3244], ["Tm", 0.0698, 0.9307, 0.344], ["O", 0.8309, 0.9625, 0.4625], ["Tm", 0.4396, 0.0134, 0.7583], ["Tm", 0.4549, 0.3414, 0.7777], ["O", 0.1842, 0.2466, 0.4888], ["O", 0.0945, 0.7318, 0.6671], ["Tm", 0.1428, 0.3974, 0.4312], ["O", 0.1208, 0.7943, 0.8935], ["Tm", 0.675, 0.1477, 0.6475], ["O", 0.707, 0.1554, 0.8795], ["O", 0.0019, 0.2802, 0.2302], ["O", 0.6652, 0.9965, 0.2613], ["Tm", 0.4402, 0.0124, 0.5049], ["Tm", 0.2565, 0.7065, 0.7054], ["Tm", 0.4901, 0.8393, 0.8538], ["Tm", 0.9479, 0.6796, 0.4367], ["O", 0.5661, 0.5689, 0.7488], ["O", 0.9292, 0.2649, 0.4512], ["Tm", 0.0823, 0.3511, 0.7294], ["O", 0.4652, 0.302, 0.6728], ["Tm", 0.7833, 0.5616, 0.2972], ["O", 0.4141, 0.4067, 0.4268], ["O", 0.073, 0.9241, 0.4313], ["Tm", 0.6134, 0.772, 0.4619], ["Tm", 0.8782, 0.0855, 0.3875], ["O", 0.5555, 0.7379, 0.3677], ["Tm", 0.7332, 0.6413, 0.5681], ["O", 0.5782, 0.2311, 0.7872], ["O", 0.0904, 0.4728, 0.6501], ["Tm", 0.4357, 0.2381, 0.5866], ["O", 0.8279, 0.5247, 0.6031], ["O", 0.4204, 0.0028, 0.855], ["O", 0.6719, 0.7006, 0.642], ["O", 0.4802, 0.1864, 0.4439], ["O", 0.1022, 0.5439, 0.7562], ["O", 0.6681, 0.8042, 0.8269], ["Tm", 0.2339, 0.6868, 0.4932], ["O", 0.3044, 0.6717, 0.8772], ["O", 0.9231, 0.2716, 0.3343], ["O", 0.7394, 0.6581, 0.47], ["Tm", 0.4813, 0.5079, 0.3427], ["O", 0.2626, 0.4961, 0.3426], ["Tm", 0.7952, 0.3102, 0.3926], ["O", 0.2974, 0.3503, 0.6034], ["O", 0.099, 0.9722, 0.6571], ["Tm", 0.6837, 0.8331, 0.2934], ["O", 0.8225, 0.304, 0.7062], ["Tm", 0.0264, 0.8379, 0.7338], ["O", 0.8168, 0.4489, 0.4637], ["Tm", 0.9245, 0.4638, 0.541], ["O", 0.362, 0.6118, 0.453], ["Tm", 0.3628, 0.46, 0.5193], ["Tm", 0.9211, 0.5204, 0.6836], ["O", 0.4249, 0.7996, 0.7691], ["O", 0.8518, 0.2664, 0.5795], ["O", 0.6407, 0.6263, 0.2757], ["O", 0.1453, 0.4722, 0.5256], ["O", 0.3392, 0.2144, 0.8649], ["Tm", 0.074, 0.3086, 0.5952], ["O", 0.4583, 0.9798, 0.6717], ["O", 0.6796, 0.0932, 0.4133], ["O", 0.8436, 0.8934, 0.7265], ["Tm", 0.2064, 0.9837, 0.8429], ["O", 0.1084, 0.1953, 0.3774], ["Tm", 0.7912, 0.2515, 0.7933], ["O", 0.6761, 0.029, 0.7666], ["Tm", 0.0296, 0.0121, 0.5072], ["O", 0.6507, 0.2335, 0.322], ["O", 0.6027, 0.4428, 0.8482], ["O", 0.2872, 0.1055, 0.7594], ["O", 0.9421, 0.0942, 0.563], ["O", 0.9679, 0.2183, 0.7977], ["O", 0.2874, 0.3713, 0.7323], ["O", 0.3399, 0.3211, 0.2915], ["O", 0.323, 0.8253, 0.5639], ["O", 0.8379, 0.4418, 0.2425], ["O", 0.0471, 0.6906, 0.5181], ["O", 0.1993, 0.8317, 0.7769], ["Tm", 0.2814, 0.1795, 0.4237], ["O", 0.0351, 0.1812, 0.671], ["Tm", 0.7865, 0.1101, 0.5124], ["Tm", 0.1335, 0.8469, 0.5912], ["O", 0.2632, 0.05, 0.5421], ["Tm", 0.136, 0.3102, 0.3001], ["O", 0.9121, 0.451, 0.8522], ["O", 0.1082, 0.5859, 0.4163], ["O", 0.3548, 0.8705, 0.4322], ["O", 0.6612, 0.4722, 0.3673], ["O", 0.9319, 0.8417, 0.5677], ["O", 0.5398, 0.423, 0.5401], ["Tm", 0.7826, 0.2154, 0.2605], ["O", 0.584, 0.9253, 0.5141], ["Tm", 0.5523, 0.2287, 0.8768], ["Tm", 0.7264, 0.6393, 0.8091], ["Tm", 0.8621, 0.9971, 0.8033], ["O", 0.6941, 0.9657, 0.6402], ["O", 0.5317, 0.6659, 0.5437], ["Tm", 0.3284, 0.7057, 0.3724], ["Tm", 0.6106, 0.8172, 0.7255], ["O", 0.2913, 0.0746, 0.3465], ["O", 0.8697, 0.6269, 0.7499], ["Tm", 0.4691, 0.5133, 0.6676], ["Tm", 0.8907, 0.9589, 0.6381], ["Tm", 0.125, 0.6378, 0.8367], ["O", 0.9604, 0.7099, 0.3433], ["Tm", 0.4794, 0.0598, 0.3651], ["O", 0.4186, 0.6788, 0.6673], ["O", 0.5713, 0.1589, 0.5691], ["Tm", 0.5083, 0.8167, 0.5959], ["Tm", 0.2313, 0.1807, 0.6863], ["H", 0.9124, 0.4877, 0.2152], ["H", 0.0172, 0.2606, 0.1921], ["H", 0.4787, 0.9073, 0.2817], ["H", 0.343, 0.2348, 0.2983], ["H", 0.1944, 0.7984, 0.9174], ["H", 0.3253, 0.2709, 0.8925], ["H", 0.885, 0.4367, 0.8913], ["H", 0.7806, 0.1895, 0.9073]]}, "structure_after_r2scan": {"lattice_angstrom": [[10.97, 0.0, 0.0], [-5.485, 9.5, 0.0], [0.0, 0.0, 23.676]], "sites_fractional": [["W", 0.141, 0.646, 0.0601], ["S", 0.8071, 0.3131, 0.9945], ["S", 0.808, 0.3087, 0.1264], ["W", 0.3075, 0.979, 0.0614], ["S", 0.9721, 0.6438, 0.9946], ["S", 0.9752, 0.6467, 0.1271], ["W", 0.1421, 0.1463, 0.0601], ["S", 0.8075, 0.8099, 0.9933], ["S", 0.8076, 0.8126, 0.1265], ["W", 0.3083, 0.4803, 0.0597], ["S", 0.9748, 0.1452, 0.9928], ["S", 0.9727, 0.1423, 0.1243], ["W", 0.4748, 0.8114, 0.0604], ["S", 0.1419, 0.4807, 0.9928], ["S", 0.1421, 0.4805, 0.1255], ["W", 0.475, 0.3134, 0.0616], ["S", 0.1419, 0.9803, 0.9947], ["S", 0.1406, 0.9796, 0.1271], ["W", 0.6411, 0.6448, 0.0606], ["S", 0.3094, 0.3136, 0.9944], ["S", 0.3068, 0.3135, 0.127], ["W", 0.806, 0.9766, 0.059], ["S", 0.4756, 0.6458, 0.9935], ["S", 0.4745, 0.6451, 0.127], ["W", 0.6407, 0.1431, 0.0601], ["S", 0.3093, 0.8136, 0.9957], ["S", 0.3081, 0.8117, 0.1273], ["W", 0.8072, 0.4784, 0.0618], ["S", 0.4742, 0.1463, 0.9951], ["S", 0.4758, 0.1456, 0.1274], ["W", 0.9747, 0.8125, 0.0602], ["S", 0.6416, 0.4778, 0.9947], ["S", 0.6412, 0.4795, 0.1281], ["W", 0.9756, 0.3127, 0.0593], ["S", 0.6387, 0.9757, 0.9931], ["S", 0.6414, 0.977, 0.126], ["O", 0.9919, 0.9046, 0.8164], ["Tm", 0.6139, 0.4227, 0.4508], ["O", 0.4197, 0.8352, 0.3046], ["O", 0.8515, 0.9156, 0.3333], ["Tm", 0.0567, 0.9318, 0.3454], ["O", 0.8316, 0.9553, 0.4711], ["Tm", 0.4419, 0.0315, 0.7515], ["Tm", 0.4711, 0.3558, 0.7713], ["O", 0.1786, 0.2344, 0.481], ["O", 0.1047, 0.7319, 0.667], ["Tm", 0.1148, 0.3818, 0.435], ["O", 0.134, 0.8208, 0.8988], ["Tm", 0.7159, 0.1516, 0.6636], ["O", 0.694, 0.1347, 0.8783], ["O", 0.0096, 0.307, 0.2313], ["O", 0.6953, 0.0106, 0.2457], ["Tm", 0.4496, 0.0051, 0.5006], ["Tm", 0.2546, 0.6919, 0.71], ["Tm", 0.5082, 0.8721, 0.851], ["Tm", 0.9582, 0.6723, 0.435], ["O", 0.5777, 0.586, 0.7458], ["O", 0.8926, 0.2413, 0.4601], ["Tm", 0.0947, 0.3531, 0.7388], ["O", 0.485, 0.3243, 0.6756], ["Tm", 0.7796, 0.5827, 0.2952], ["O", 0.415, 0.3904, 0.4239], ["O", 0.0815, 0.9205, 0.433], ["Tm", 0.6175, 0.7655, 0.4594], ["Tm", 0.8701, 0.0676, 0.394], ["O", 0.5293, 0.7085, 0.3739], ["Tm", 0.7373, 0.6382, 0.5638], ["O", 0.5902, 0.2381, 0.7862], ["O", 0.1151, 0.4866, 0.6628], ["Tm", 0.4894, 0.2271, 0.5944], ["O", 0.8109, 0.5063, 0.6009], ["O", 0.4222, 0.0209, 0.8514], ["O", 0.671, 0.7119, 0.6347], ["O", 0.5014, 0.1757, 0.432], ["O", 0.1393, 0.5482, 0.7726], ["O", 0.6769, 0.8231, 0.8223], ["Tm", 0.2271, 0.6699, 0.4994], ["O", 0.3274, 0.7093, 0.8838], ["O", 0.9197, 0.2645, 0.3416], ["O", 0.7432, 0.6519, 0.4682], ["Tm", 0.4708, 0.4971, 0.3408], ["O", 0.2443, 0.4712, 0.3475], ["Tm", 0.7567, 0.2684, 0.3952], ["O", 0.3008, 0.3545, 0.6046], ["O", 0.1088, 0.9731, 0.6555], ["Tm", 0.6474, 0.8388, 0.2996], ["O", 0.8625, 0.328, 0.7163], ["Tm", 0.0354, 0.8377, 0.7312], ["O", 0.8164, 0.4437, 0.454], ["Tm", 0.899, 0.4348, 0.5353], ["O", 0.3316, 0.5749, 0.4562], ["Tm", 0.3625, 0.4318, 0.5165], ["Tm", 0.9244, 0.5216, 0.6769], ["O", 0.4425, 0.8298, 0.7654], ["O", 0.8689, 0.2775, 0.596], ["O", 0.6244, 0.6391, 0.2758], ["O", 0.1154, 0.451, 0.5275], ["O", 0.3478, 0.227, 0.865], ["Tm", 0.0833, 0.322, 0.6039], ["O", 0.4925, 0.0664, 0.6632], ["O", 0.6629, 0.0362, 0.3904], ["O", 0.8457, 0.8803, 0.7234], ["Tm", 0.21, 0.9979, 0.8395], ["O", 0.0987, 0.1578, 0.3715], ["Tm", 0.8081, 0.271, 0.7995], ["O", 0.7045, 0.0503, 0.7505], ["Tm", 0.0324, 0.011, 0.5073], ["O", 0.6329, 0.212, 0.3185], ["O", 0.6183, 0.4565, 0.8442], ["O", 0.293, 0.1132, 0.7565], ["O", 0.9705, 0.1079, 0.5684], ["O", 0.9743, 0.2254, 0.8092], ["O", 0.3004, 0.377, 0.7309], ["O", 0.3302, 0.3127, 0.2858], ["O", 0.3321, 0.821, 0.5651], ["O", 0.8314, 0.4482, 0.2445], ["O", 0.0384, 0.672, 0.5219], ["O", 0.2017, 0.8339, 0.7795], ["Tm", 0.2856, 0.1666, 0.4186], ["O", 0.0366, 0.1775, 0.6795], ["Tm", 0.7831, 0.0962, 0.5322], ["Tm", 0.147, 0.8499, 0.5906], ["O", 0.3002, 0.0597, 0.5471], ["Tm", 0.1244, 0.2932, 0.3023], ["O", 0.9172, 0.4641, 0.8591], ["O", 0.1026, 0.5809, 0.4193], ["O", 0.3508, 0.8557, 0.4308], ["O", 0.6527, 0.4713, 0.3605], ["O", 0.9403, 0.8392, 0.5681], ["O", 0.5441, 0.4062, 0.5382], ["Tm", 0.7865, 0.2217, 0.2636], ["O", 0.5837, 0.9118, 0.5102], ["Tm", 0.5558, 0.2393, 0.874], ["Tm", 0.7438, 0.6558, 0.8049], ["Tm", 0.8727, 0.0058, 0.7958], ["O", 0.7089, 0.9759, 0.6238], ["O", 0.5303, 0.647, 0.538], ["Tm", 0.3136, 0.6809, 0.3766], ["Tm", 0.6135, 0.8073, 0.7259], ["O", 0.2833, 0.0521, 0.342], ["O", 0.8774, 0.6247, 0.746], ["Tm", 0.471, 0.5156, 0.6626], ["Tm", 0.8994, 0.9543, 0.6369], ["Tm", 0.1378, 0.6548, 0.8438], ["O", 0.9604, 0.7108, 0.3432], ["Tm", 0.4661, 0.0303, 0.3576], ["O", 0.4275, 0.6898, 0.6687], ["O", 0.6218, 0.1704, 0.5493], ["Tm", 0.5206, 0.8008, 0.5911], ["Tm", 0.2414, 0.1876, 0.6796], ["H", 0.9217, 0.4901, 0.2261], ["H", 0.0229, 0.2802, 0.1943], ["H", 0.4212, 0.8637, 0.2659], ["H", 0.3422, 0.2308, 0.2879], ["H", 0.2201, 0.8341, 0.9161], ["H", 0.3306, 0.2951, 0.8835], ["H", 0.8805, 0.4706, 0.8951], ["H", 0.7749, 0.1577, 0.9017]]}, "definitions": "The barrier for holes is the channel's valence edge less the insulator's, and that for electrons is the insulator's conduction edge less the channel's. By our own rule, the glass's valence edge passes over one filled level for every 20 anions, which in oxides usually puts it 0.2 to 0.7 eV under the highest, and with nitrogen can put it further. Its conduction edge passes over up to as many empty levels that are spread over fewer than ten atoms.", "run_times": ["r²SCAN and HSE06 on the channel in our DFT code, 2 runs (3 to 12 atoms): 22 to 28 s each on 16 vCPUs (AMD EPYC, Intel Xeon).", "melt, quench and vibrations of the glass with PET-MAD, 6 runs (100 atoms): 1,040 to 2,305 s each on 4 vCPUs (AMD EPYC, Intel Xeon).", "r²SCAN relaxation of the glass in our DFT code, 6 runs (100 atoms): 101 to 878 s each on 16 vCPUs (AMD EPYC, Intel Xeon).", "levels of the glass in our DFT code, once with HSE06 and twice with dielectric-dependent PBE0, 6 runs (100 atoms): 205 to 472 s each on 16 vCPUs (AMD EPYC, Intel Xeon).", "melt and quench of the film with PET-MAD, 16 runs (122 atoms): 722 to 2,474 s each on 4 vCPUs (AMD EPYC, Intel Xeon).", "relaxation of the sheet on the film with PET-MAD and D3, 16 runs (158 atoms): 423 to 664 s each on 4 vCPUs (AMD EPYC).", "r²SCAN+rVV10 relaxation of the stack in our DFT code, 16 runs (158 atoms): 76 to 179 s each on 16 vCPUs (AMD EPYC, Intel Xeon)."]}